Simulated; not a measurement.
{"property": "core-level binding energies and their shifts (XPS)", "surface": "bare β-Si₃N₄(0001)", "species": "The face's own top atoms, with nothing added.", "structure_from": "r²SCAN+rVV10 in our DFT code relaxed it.", "series": ["Core levels of β-Si₃N₄(0001), changing how the surface is ended"], "slab": "The slab was cut from the bulk crystal, with five atomic planes. Its lowest layers are held at the bulk's places, and their cut bonds are capped with H. Its top was annealed with the learned potential PET-MAD-S 1.6, and r²SCAN+rVV10 then chose among several forms. Here its cell has 45 Si, 60 N and 18 H in all, on 1.50 nm². This is the cleaved face, whose threefold Si and twofold N atoms have states in the gap. The crystal's own narrow channels run straight through the slab, to its held back. The clean face is metastable, as a rearranged form of a slab of 123 atoms lies about 1.5 eV lower in r²SCAN+rVV10.", "definition": "A binding energy is the energy that takes one electron out of that atom's core shell, with the other electrons relaxed and the nuclei held, as in the main line of an X-ray photoelectron spectrum (XPS). It counts from the clean face's vacuum level, with the substrate's own lines held where they are on the clean face, as spectra are aligned in practice. A measured spectrum counts from the sample's Fermi level, and so lies several eV lower, so it's the distances between the lines here, the substrate's included, that compare with one. A shift is this line less the other, so that a positive one is a higher binding energy. Its initial-state part is the change in the depth of the shell's Kohn–Sham level without a hole, and its final-state part is the rest, which is negative where the hole is better screened. Satellites, multiplets and vibrations are left out.", "method": "Plane-wave PAW DFT in VASP 6.6.1, in r²SCAN, HSE06 and PBEsol, all on that one structure, with a cutoff of 450 eV, real-space projectors, Gaussian smearing of 0.05 eV, the Γ point, and the Coulomb kernel cut off across the vacuum. The PAW files are Si_GW, N_GW and H. Each energy is the difference of two self-consistent total energies, with and without the hole (ΔSCF). The hole is spherical and has no spin, and the rest of the core is frozen. The runs have no spin. The electron leaves the slab. Our own classical correction turns the thin slab, with a hole in every cell, into a thick solid with one hole. It treats the hole as a charge in a layered dielectric (after Komsa and Pasquarello, Phys. Rev. Lett. 110, 095505, 2013), whose permittivity is the slab's own answer to a field in r²SCAN. With a hole the bands' fillings are held, with few or no empty bands, so VASP's warnings of too few bands and of their order are expected. The energy is minimised until a step gains under 3 meV, or for at most 16 steps (twice, if those still gain over 30), in PBEsol from the ground state's orbitals, and then in each other functional from the last one's. That aims at the state which grows out of the ground state, though where the hole pulls an empty level down, electrons can drift into it. Charges are Bader's, from critic2, and count the hole's own. They're only a rough guide to a shift, since a hole makes its atom's basin swell, and the border between two atoms of one element moves easily. A bond here is a distance within about 0.4 Å of the sum of two covalent radii.", "scale": "The calculation gives only differences, so each functional is made to match one measured line of each element, which no shift depends on: N 1s at 405.52 eV in NH3 gas (as given by Jana and Herbert, 2023); Si 2p3/2 at 107.1 eV in SiH4 gas (our estimate from the 107.3 eV that Ozaki et al., 2016 give for Si 2p, which we take for the doublet's centre).", "known_errors": "Our lab check was on OH, water and small molecules on oxides, half of them on TiO₂. r²SCAN missed 14 measured shifts between two lines of one element in one sample by 0.30 eV on average, or 11% of their mean size (HSE06 by 0.31 eV and PBEsol by 0.29 eV), and by 1.1 at most, and had the right sign in 14 of the 14 of 0.2 eV or more. It missed 4 distances between lines of unlike elements by 0.34 eV on average, or 0.16% (HSE06 by 0.26 eV and PBEsol by 0.53 eV), and by 0.5 at most. That met our own marks. It had no case like this one, with such a species on this sort of substrate, so these values' errors may be larger. On the molecules by which we chose the PAW files, r²SCAN's shifts differed on average from those of all-electron PySCF, whose whole core relaxes, by 0.04 eV for N (1%; 8 molecules; 0.02 eV in the final-state part alone) and 0.18 eV for Si (7%; 6 molecules; 0.11 eV in the final-state part alone). In tests on a few insulators and semiconductors, a line moved by 0.03 eV on average and 0.16 at most with the holes twice as far apart, at the same coverage (21 holes, in PBEsol); by 0.03 eV on average and 0.10 at most with a thicker slab (9 holes, in PBEsol); by 0.01 eV on average and 0.08 at most with a finer k-mesh (15 holes, in PBEsol); by 0.03 eV on average and 0.13 at most with a cutoff of 600 eV and exact projectors (9 holes, in r²SCAN). Between our thin slabs of one compound, the distance of the substrate's own lines from each other varies by up to about 0.4 eV (0.7 in SrTiO₃). A line also depends on its structure: bonds 0.02 Å shorter moved one molecule's Hf 4f by 0.22 eV.", "substrate": {"about": "Its own lines are of a hole on one atom near the clean slab's middle, which is only 3 Å under its outermost atoms, moved by their initial-state shifts to the mean of that element's atoms there.", "binding_energy_eV": {"Si 2p3/2": {"r²SCAN": 106.81, "HSE06": 106.81, "PBEsol": 106.73}, "N 1s": {"r²SCAN": 402.64, "HSE06": 402.66, "PBEsol": 402.81}}, "standard_deviation_of_those_atoms'_levels_in_r²SCAN_eV": {"Si": 0.15, "N": 0.25}, "electronic_permittivity_in_the_slab's_middle_in_r²SCAN": 4.3}, "lines": [{"line": "N 1s", "atom": "N1", "which_is": "N bonded to 3 Si", "atoms_like_it_with_itself": 3, "bond_lengths_ang": {"Si": [1.74, 1.74, 1.74]}, "height_over_the_clean_face's_outermost_heavy_atom_ang": 0.0, "binding_energy_eV": {"r²SCAN": 404.16, "HSE06": 404.22, "PBEsol": 404.23}, "shifts": [{"from": "the substrate's own line", "eV": {"r²SCAN": 1.52, "HSE06": 1.56, "PBEsol": 1.42}, "initial-state_part_in_r²SCAN_eV": 1.58, "final-state_part_in_r²SCAN_eV": -0.06}], "in_r²SCAN": {"bader_charge_without_and_with_the_hole_e": [-2.28, -1.74], "correction_for_the_hole's_images_already_included_eV": 1.8}}, {"line": "Si 2p3/2", "atom": "Si2", "which_is": "Si bonded to 3 N", "atoms_like_it_with_itself": 9, "bond_lengths_ang": {"N": [1.6, 1.7, 1.74]}, "height_over_the_clean_face's_outermost_heavy_atom_ang": -0.5, "doubt": "Its energy was slow to settle, probably as electrons drifted into a level that the hole pulls down. So every functional's value may include some or all of that transfer, and a measured line may be split, or lie higher. ", "binding_energy_eV": {"r²SCAN": 107.24, "HSE06": 107.43, "PBEsol": 107.14}, "shifts": [{"from": "the substrate's own line", "eV": {"r²SCAN": 0.43, "HSE06": 0.61, "PBEsol": 0.41}, "initial-state_part_in_r²SCAN_eV": 0.56, "final-state_part_in_r²SCAN_eV": -0.13}], "in_r²SCAN": {"bader_charge_without_and_with_the_hole_e": [2.91, 2.68], "correction_for_the_hole's_images_already_included_eV": 1.76}}, {"line": "N 1s", "atom": "N3", "which_is": "N bonded to 2 Si", "atoms_like_it_with_itself": 9, "bond_lengths_ang": {"Si": [1.6, 1.68]}, "height_over_the_clean_face's_outermost_heavy_atom_ang": -0.2, "binding_energy_eV": {"r²SCAN": 401.74, "HSE06": 401.75, "PBEsol": 401.93}, "shifts": [{"from": "the substrate's own line", "eV": {"r²SCAN": -0.9, "HSE06": -0.91, "PBEsol": -0.88}, "initial-state_part_in_r²SCAN_eV": -0.76, "final-state_part_in_r²SCAN_eV": -0.14}], "in_r²SCAN": {"bader_charge_without_and_with_the_hole_e": [-2.15, -1.61], "correction_for_the_hole's_images_already_included_eV": 1.79}}, {"line": "Si 2p3/2", "atom": "Si4", "which_is": "Si bonded to 4 N", "atoms_like_it_with_itself": 9, "bond_lengths_ang": {"N": [1.68, 1.73, 1.75, 1.79]}, "height_over_the_clean_face's_outermost_heavy_atom_ang": -1.6, "binding_energy_eV": {"r²SCAN": 106.64, "HSE06": 106.64, "PBEsol": 106.57}, "why_no_shift": "In this thin slab it's one of the atoms that set the substrate's own line.", "in_r²SCAN": {"bader_charge_without_and_with_the_hole_e": [3.08, 3.04], "correction_for_the_hole's_images_already_included_eV": 1.73}}, {"line": "N 1s", "atom": "N5", "which_is": "N bonded to 3 Si", "atoms_like_it_with_itself": 3, "bond_lengths_ang": {"Si": [1.73, 1.73, 1.73]}, "height_over_the_clean_face's_outermost_heavy_atom_ang": -1.7, "binding_energy_eV": {"r²SCAN": 402.12, "HSE06": 402.11, "PBEsol": 402.35}, "why_no_shift": "In this thin slab it's one of the atoms that set the substrate's own line.", "in_r²SCAN": {"bader_charge_without_and_with_the_hole_e": [-2.29, -1.71], "correction_for_the_hole's_images_already_included_eV": 1.73}}, {"line": "N 1s", "atom": "N6", "which_is": "N bonded to 3 Si", "atoms_like_it_with_itself": 9, "bond_lengths_ang": {"Si": [1.7, 1.74, 1.75]}, "height_over_the_clean_face's_outermost_heavy_atom_ang": -1.7, "binding_energy_eV": {"r²SCAN": 402.98, "HSE06": 403.02, "PBEsol": 403.13}, "why_no_shift": "In this thin slab it's one of the atoms that set the substrate's own line.", "in_r²SCAN": {"bader_charge_without_and_with_the_hole_e": [-2.31, -1.74], "correction_for_the_hole's_images_already_included_eV": 1.72}}], "agreement_of_the_functionals": {"shifts_whose_sign_they_agree_on": 3, "shifts_whose_sign_they_disagree_on": 0, "their_mean_span": "0.13 eV, or 14% of the shifts' mean size"}, "structure": {"about": "In Å, with z along the outward normal. The atoms with lines are numbered, and the slab's nearest atoms follow.", "cell_ang": [[13.158, 0.0, 0.0], [-6.579, 11.395, 0.0], [0.0, 0.0, 18.0]], "atoms": ["N1 0.00 0.00 0.00", "Si2 -0.81 -6.13 -0.47", "N3 2.45 -1.41 -0.22", "Si4 -3.69 -6.02 -1.62", "N5 -4.39 -7.60 -1.67", "N6 -0.17 -9.95 -1.71", "Si 1.68 -0.03 -0.47", "N -0.01 -4.77 -0.22", "Si 2.89 -2.22 -1.62", "N -4.13 -5.20 -0.22", "N -1.95 -6.27 -1.71", "Si -0.87 -9.04 -0.47", "Si -6.10 -7.78 -1.62", "Si -3.37 -8.99 -1.62", "Si -0.71 -9.19 -3.19", "Si -0.87 -1.44 -0.47", "Si -0.81 1.47 -0.47", "N 0.00 -7.60 0.00", "Si 0.48 -11.58 -1.62", "N -4.12 -5.18 -3.15", "Si -1.03 -6.19 -3.19", "N 0.00 -7.60 -3.14", "Si 0.48 -3.98 -1.62", "Si -4.90 -3.83 -0.47", "N 2.19 -11.40 -1.67", "N -6.75 -6.15 -1.71", "N 2.13 1.03 -1.71", "N -0.04 -12.37 -3.15", "N 2.19 -3.80 -1.67", "N -2.45 -9.02 -0.22"]}, "run_times": ["the ground state of a slab in VASP, in PBEsol and then r²SCAN and then HSE06, with its answer to a field (123 atoms): 710 s on 16 vCPUs (AMD EPYC).", "a core hole of a slab in VASP, in PBEsol and then r²SCAN and then HSE06, 8 runs (123 atoms): 718 to 2,609 s each on 16 vCPUs (AMD EPYC, Intel Xeon)."]}